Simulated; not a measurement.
{"material": "Li2Pt", "structure_type": "space group P6/mmm", "space_group": "P6/mmm (191)", "method": "Plane-wave PAW DFT, on a perfect, fully ordered crystal. r²SCAN, PBEsol and RPBE each relaxed it at 0 K within its space group, and searched its primitive cell for a lower electronic or magnetic state. Each keeps its own lattice. The main method is r²SCAN, whose lattice and moments any further method takes, with no such search. Spin–orbit coupling is left out unless it's named. The linearised Boltzmann equation was solved with harmonic phonons and their couplings from density-functional perturbation theory. It leaves out thermal expansion, anharmonicity, defects, and scattering by other electrons or by spins. A mean resistivity is that of the mean conductivity. A mean free path is the Fermi surface's ρλ over the resistivity, unless it's weighted by the current.", "lab_check": "This method missed its lab check. At room temperature the main method differed from the measured phonon-limited resistivities of 10 compounds by a factor of 1.6 on average (7 too low). Studies of one compound can differ by 70%. It differed from 16 less certain values, most of which include defects' resistance, by a factor of 1.9 on average (15 too low).", "conventional_cell_by_method": {"r²SCAN": {"a_A": 4.169, "c_A": 2.6576}, "PBEsol": {"a_A": 4.154, "c_A": 2.6433}, "RPBE": {"a_A": 4.2541, "c_A": 2.7018}}, "primitive_cell_in_r²SCAN": {"vectors_A": [[4.169, 0.0, 0.0], [-2.0845, 3.6104, 0.0], [0.0, 0.0, 2.6576]], "fractional_sites": [["Li", 0.3333, 0.6667, 0.0], ["Li", 0.6667, 0.3333, 0.0], ["Pt", 0.0, 0.0, 0.5]]}, "doubts": ["Some of these results are doubtful; see the notes after them."], "no_result_at_295_K": {"r²SCAN": "Its harmonic phonons have imaginary modes, of up to 8i meV, beside which the resistivity has no converged value. With any such modes left out, the bulk's mean came to 5.74 µΩ cm at 295 K, which may be far off.", "PBEsol": "Its harmonic phonons have imaginary modes, of up to 4.4i meV, beside which the resistivity has no converged value. With any such modes left out, the bulk's mean came to 5.97 µΩ cm at 295 K, which may be far off.", "RPBE": "Its harmonic phonons have imaginary modes, of up to 8.2i meV, beside which the resistivity has no converged value. With any such modes left out, the bulk's mean came to 5.95 µΩ cm at 295 K, which may be far off.", "r²SCAN with spin–orbit coupling": "Its harmonic phonons have imaginary modes, of up to 7.8i meV, beside which the resistivity has no converged value. With any such modes left out, the bulk's mean came to 6.99 µΩ cm at 295 K, which may be far off."}, "no_result_at_373_K": {"r²SCAN": "Its harmonic phonons have imaginary modes, of up to 8i meV, beside which the resistivity has no converged value. With any such modes left out, the bulk's mean came to 7.43 µΩ cm at 373 K, which may be far off.", "PBEsol": "Its harmonic phonons have imaginary modes, of up to 4.4i meV, beside which the resistivity has no converged value. With any such modes left out, the bulk's mean came to 7.73 µΩ cm at 373 K, which may be far off.", "RPBE": "Its harmonic phonons have imaginary modes, of up to 8.2i meV, beside which the resistivity has no converged value. With any such modes left out, the bulk's mean came to 7.68 µΩ cm at 373 K, which may be far off.", "r²SCAN with spin–orbit coupling": "Its harmonic phonons have imaginary modes, of up to 7.8i meV, beside which the resistivity has no converged value. With any such modes left out, the bulk's mean came to 9.07 µΩ cm at 373 K, which may be far off."}, "no_result_at_673_K": {"r²SCAN": "Its harmonic phonons have imaginary modes, of up to 8.1i meV, beside which the resistivity has no converged value. With any such modes left out, the bulk's mean came to 13.8 µΩ cm at 673 K, which may be far off.", "PBEsol": "Its harmonic phonons have imaginary modes, of up to 4.5i meV, beside which the resistivity has no converged value. With any such modes left out, the bulk's mean came to 14.4 µΩ cm at 673 K, which may be far off.", "RPBE": "Its harmonic phonons have imaginary modes, of up to 8.2i meV, beside which the resistivity has no converged value. With any such modes left out, the bulk's mean came to 14.2 µΩ cm at 673 K, which may be far off.", "r²SCAN with spin–orbit coupling": "Its harmonic phonons have imaginary modes, of up to 7.8i meV, beside which the resistivity has no converged value. With any such modes left out, the bulk's mean came to 17 µΩ cm at 673 K, which may be far off."}, "notes_on_the_results": {"doubts": ["In r²SCAN, RPBE and r²SCAN with spin–orbit coupling the program warned that its phonons hadn't converged with their meshes.", "Its lattice has imaginary harmonic phonons at 295 K in r²SCAN, PBEsol, RPBE and r²SCAN with spin–orbit coupling, of up to 8.2i meV. Whether the real crystal keeps this structure wasn't calculated."]}, "run_times": ["r²SCAN relaxation of the crystal, with a search for lower electronic states, in the DFT code (3 atoms): 33 s on 32 vCPUs (Intel Xeon).", "PBEsol relaxation of the crystal, with a search for lower electronic states, in the DFT code (3 atoms): 28 s on 32 vCPUs (AMD EPYC).", "RPBE relaxation of the crystal, with a search for lower electronic states, in the DFT code (3 atoms): 25 s on 32 vCPUs (Intel Xeon).", "r²SCAN phonons and phonon-limited resistivity, in the DFT code, 2 runs (3 atoms): 1,025 to 1,343 s each on 32 vCPUs (AMD EPYC).", "PBEsol phonons and phonon-limited resistivity, in the DFT code, 2 runs (3 atoms): 340 to 1,252 s each on 32 vCPUs (AMD EPYC, AMD EPYC 9755).", "RPBE phonons and phonon-limited resistivity, in the DFT code (3 atoms): 113 s on one H100.", "r²SCAN with spin–orbit coupling phonons and phonon-limited resistivity, in the DFT code (3 atoms): 148 s on one H100.", "RPBE phonons and phonon-limited resistivity, in the DFT code (3 atoms): 1,363 s on 32 vCPUs (AMD EPYC 9755).", "r²SCAN with spin–orbit coupling phonons and phonon-limited resistivity, in the DFT code (3 atoms): 3,453 s on 32 vCPUs (Intel Xeon).", "r²SCAN phonons and phonon-limited resistivity, in the DFT code (3 atoms): 182 s on one H100."]}